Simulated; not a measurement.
{"property": "core-level binding energies and their shifts (XPS)", "molecule": "Ga(iPr)3", "molecule_name": "triisopropylgallium", "structure_from": "One conformer of a single free molecule, which r²SCAN+rVV10 in our DFT code relaxed from the learned potential OrbMol's. Some such vapours are largely dimers, and some of these compounds may never have been made.", "series": ["Core levels of compounds of Ga, as free molecules, changing the ligands"], "definition": "A binding energy is the energy that takes one electron out of that atom's core shell, with the other electrons relaxed and the nuclei held, as in the main line of an X-ray photoelectron spectrum (XPS). It counts from the vacuum level. A shift is this line less the other, so that a positive one is a higher binding energy. Its initial-state part is the change in the depth of the shell's Kohn–Sham level without a hole, and its final-state part is the rest, which is negative where the hole is better screened. Satellites, multiplets and vibrations are left out.", "method": "Plane-wave PAW DFT in VASP 6.6.1, in r²SCAN, HSE06, RPBE and PBEsol, all on that one structure, with a cutoff of 450 eV, real-space projectors, Gaussian smearing of 0.05 eV and a cube 18 Å wide, with the Coulomb kernel cut off. The PAW files are Ga_d, C and H. Each energy is the difference of two self-consistent total energies, with and without the hole (ΔSCF). The hole is spherical and has no spin, and the rest of the core is frozen. The runs have no spin. The electron leaves the molecule. With a hole the bands' fillings are held, with few or no empty bands, so VASP's warnings of too few bands and of their order are expected. The energy is minimised until a step gains under 3 meV, or for at most 40 steps (twice, if those still gain over 30), in PBEsol from the ground state's orbitals, and then in each other functional from the last one's. That aims at the state which grows out of the ground state, though where the hole pulls an empty level down, electrons can drift into it. Charges are Bader's, from critic2, and count the hole's own. They're only a rough guide to a shift, since a hole makes its atom's basin swell, and the border between two atoms of one element moves easily.", "scale": "The calculation gives only differences, so each functional is made to match one measured line of each element, which no shift depends on: Ga 2p3/2 at 1116.4 eV from the Fermi level in gallium (as given by the X-Ray Data Booklet), with HSE06 made to match r²SCAN on GaMe3 gas instead; C 1s at 290.84 eV in CH4 gas (as given by Wang and Chong, 2025). ", "known_errors": "Our lab check was on free molecules. r²SCAN missed 90 measured shifts between two gases or two atoms of one by 0.14 eV on average, or 7% of their mean size (HSE06 by 0.16 eV, RPBE by 0.21 eV and PBEsol by 0.17 eV), and by 0.8 at most, and had the right sign in 86 of the 86 of 0.2 eV or more. That met our own marks. It didn't cover all of this molecule's elements. The scale of Ga is set in a metallic crystal, and carries over to other materials less well. On such scales r²SCAN's binding energies of gases were off from measurements by -0.1 to +0.1 eV for Sn, -1.2 to -0.3 eV for Ti, -1.1 to -0.3 eV for Cr, +0.3 to +0.4 eV for Fe and +0.2 to +0.9 eV for Co (at most 0.3%), and no other element was tested. A distance between such a line and another element's has that error too, and shifts between like compounds should be surer. On the molecules by which we chose the PAW files, r²SCAN's shifts differed on average from those of all-electron PySCF, whose whole core relaxes, by 0.04 eV for Ga (2%; 4 molecules; 0.29 eV in the final-state part alone) and 0.05 eV for C (1%; 10 molecules; 0.03 eV in the final-state part alone). A line also depends on its structure: bonds 0.02 Å shorter moved one molecule's Hf 4f by 0.22 eV.", "lines": [{"line": "Ga 2p3/2", "atom": "Ga1", "which_is": "Ga bonded to 3 C", "atoms_like_it_with_itself": 1, "bond_lengths_ang": {"C": [1.99, 1.99, 1.99]}, "binding_energy_eV": {"r²SCAN": 1122.53, "HSE06": 1122.53, "RPBE": 1122.39, "PBEsol": 1122.43}, "shifts": [{"from": "free GaMe3's Ga bonded to 3 C", "eV": {"r²SCAN": -0.62, "HSE06": -0.63, "RPBE": -0.62, "PBEsol": -0.64}, "initial-state_part_in_r²SCAN_eV": -0.12, "final-state_part_in_r²SCAN_eV": -0.5}], "in_r²SCAN": {"bader_charge_without_and_with_the_hole_e": [1.19, 1.41]}}, {"line": "C 1s", "atom": "C2", "which_is": "C bonded to 3 H and C", "atoms_like_it_with_itself": 6, "bond_lengths_ang": {"H": [1.09, 1.09, 1.1], "C": [1.53]}, "binding_energy_eV": {"r²SCAN": 290.16, "HSE06": 290.17, "RPBE": 290.12, "PBEsol": 290.18}, "shifts": [{"from": "free CH4's C bonded to 4 H", "eV": {"r²SCAN": -0.68, "HSE06": -0.67, "RPBE": -0.73, "PBEsol": -0.66}, "initial-state_part_in_r²SCAN_eV": 0.17, "final-state_part_in_r²SCAN_eV": -0.85}], "in_r²SCAN": {"bader_charge_without_and_with_the_hole_e": [0.02, -1.08], "range_of_the_like_atoms'_initial-state_shifts_from_this_one_eV": [0.0, 0.15]}}, {"line": "C 1s", "atom": "C3", "which_is": "C bonded to H, 2 C and Ga", "atoms_like_it_with_itself": 3, "bond_lengths_ang": {"H": [1.1], "C": [1.53, 1.53], "Ga": [1.99]}, "binding_energy_eV": {"r²SCAN": 289.43, "HSE06": 289.48, "RPBE": 289.4, "PBEsol": 289.59}, "shifts": [{"from": "free CH4's C bonded to 4 H", "eV": {"r²SCAN": -1.41, "HSE06": -1.36, "RPBE": -1.44, "PBEsol": -1.25}, "initial-state_part_in_r²SCAN_eV": 0.22, "final-state_part_in_r²SCAN_eV": -1.63}], "in_r²SCAN": {"bader_charge_without_and_with_the_hole_e": [-0.23, -1.12]}}], "agreement_of_the_functionals": {"shifts_whose_sign_they_agree_on": 3, "shifts_whose_sign_they_disagree_on": 0, "their_mean_span": "0.10 eV, or 11% of the shifts' mean size"}, "structure": {"about": "In Å. The atoms with lines are numbered.", "atoms": ["Ga1 0.00 0.00 0.00", "C2 -1.95 -2.20 0.02", "C3 1.91 0.52 0.06", "C -0.36 -2.05 1.97", "C -0.53 -1.86 0.45", "H -1.02 -1.38 2.53", "H -0.62 -3.07 2.27", "H 0.66 -1.86 2.30", "H 0.17 -2.54 -0.05", "H -2.68 -1.53 0.48", "H -2.23 -3.22 0.31", "H -2.08 -2.12 -1.06", "C 2.16 1.28 1.37", "C 2.87 -0.66 -0.08", "H 3.21 1.61 1.45", "H 1.97 0.64 2.24", "H 1.53 2.16 1.47", "H 2.09 1.22 -0.77", "H 2.74 -1.19 -1.03", "H 3.91 -0.34 -0.01", "H 2.71 -1.39 0.72", "C -0.86 2.66 -0.92", "C -1.39 1.39 -0.26", "C -2.02 1.70 1.11", "H -1.65 3.42 -1.02", "H -0.07 3.11 -0.32", "H -0.46 2.47 -1.91", "H -2.18 0.96 -0.90", "H -1.29 2.11 1.80", "H -2.82 2.45 1.01", "H -2.46 0.82 1.57"]}, "run_times": ["the ground state of a molecule in VASP, in PBEsol and then RPBE and then r²SCAN and then HSE06 (31 atoms): 238 s on 16 vCPUs (Intel Xeon).", "a core hole of a molecule in VASP, in PBEsol and then RPBE and then r²SCAN and then HSE06, 3 runs (31 atoms): 233 to 569 s each on 16 vCPUs (AMD EPYC, Intel Xeon)."]}